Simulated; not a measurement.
{"formula": "Ba6SrMg5", "space_group": "Immm", "property": "electric field gradients and quadrupole couplings", "method": {"name": "r²SCAN", "program": "dft", "known_error": "In our tests on 74 crystals, 83 quadrupole couplings of various elements lay typically 10% from the measured ones, and within 25% four times in five, though small ones can be far off."}, "notes": ["The gradients are for atoms at rest. Vzz is the tensor's principal value of largest size. A coupling is the size of eQVzz/h, for the isotope's tabulated quadrupole moment Q (Stone, IAEA, INDC(NDS)-0833, 2021). A site's number counts its element's sites in the structure's order."], "caution": "Some of these results are doubtful; see the notes after them.", "structure": {"cell": {"a": 6.292, "b": 9.039, "c": 18.784}, "sites": [["Ba", "4g", 0, 0.276, 0], ["Ba", "8l", 0, 0.2367, 0.3252], ["Sr", "2b", 0, 0.5, 0.5], ["Mg", "2c", 0.5, 0.5, 0], ["Mg", "4i", 0, 0, 0.1527], ["Mg", "4j", 0.5, 0, 0.3329]], "relaxed_in": "r²SCAN", "starting_structure": "a calculated one from the Alexandria database"}, "values": {"sites": {"Ba1": {"Vzz_1e21_V_per_m2": -3.71, "asymmetry": 0.15, "isotope": "137Ba", "quadrupole_coupling_size_MHz": 21.2, "highest_NQR_line_MHz": 10.6}, "Ba2": {"Vzz_1e21_V_per_m2": 2.94, "asymmetry": 0.33, "isotope": "137Ba", "quadrupole_coupling_size_MHz": 16.8, "highest_NQR_line_MHz": 8.54}, "Sr": {"Vzz_1e21_V_per_m2": 0.81, "asymmetry": 0.83, "isotope": "87Sr", "quadrupole_coupling_size_MHz": 5.95, "highest_NQR_line_MHz": 0.933}, "Mg1": {"Vzz_1e21_V_per_m2": -0.7, "asymmetry": 0.01, "Vzz_axis": "along b", "isotope": "25Mg", "quadrupole_coupling_size_MHz": 3.36, "highest_NQR_line_MHz": 1.01}, "Mg2": {"Vzz_1e21_V_per_m2": -0.42, "asymmetry": 0.85, "Vzz_axis": "along a", "isotope": "25Mg", "quadrupole_coupling_size_MHz": 2.01, "highest_NQR_line_MHz": 0.545}, "Mg3": {"Vzz_1e21_V_per_m2": 0.16, "asymmetry": 0.98, "isotope": "25Mg", "quadrupole_coupling_size_MHz": 0.769, "highest_NQR_line_MHz": 0.204}}}, "ground_state": {"method": "r²SCAN", "program": "dft", "energy_above_hull_meV_per_atom": 50, "magnetic_order": "none"}, "notes_on_the_results": {"notes": ["At Mg3, a coarser mesh of k-points changes the gradient by 14%.", "At Ba1, Ba2 and Sr, a coarser mesh of k-points may change the gradient by up to a quarter, or by 0.04 × 10²¹ V/m² where it is small.", "Where the asymmetry is near 1, Vzz's sign and axis say little."]}, "run_times": {"this_property": ["r²SCAN single point with electric field gradients, 2 runs (12 atoms): 9 s (200 k-points) and 17 s (360 k-points) on 16 vCPUs (AMD EPYC)."]}}